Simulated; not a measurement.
{"formula": "Cs3AgCr2O8", "space_group": "P-3m1", "property": "spin–orbit splittings at the band edges", "method": {"name": "r²SCAN with spin–orbit coupling", "program": "dft", "known_error": "In our tests on 11 semiconductors with no atom heavier than tellurium, r²SCAN's split-off energies were typically 5% under the measured ones (in Carrier and Wei, arXiv:cond-mat/0403409), while its gaps are usually too narrow, and its spin splittings have had only one test against measurement (Sakano et al., arXiv:1205.3005)."}, "notes": ["The bands, and so the gap, were made self-consistent with spin–orbit coupling, with no atom moved.", "The crystal has an inversion, which with time reversal keeps every level twofold, so no band's spins are split.", "The remaining notes are on the crystal's structure and ground state.", "In a chromate or an alkali metal's vanadate, the gap in r²SCAN can be too wide, as four were by 15 to 23% in our tests."], "values": {"r²SCAN_gap_without_the_coupling_eV": 2.89, "r²SCAN_gap_with_the_coupling_eV": 2.83, "valence_top_at": "A", "conduction_bottom_at": "K", "valence_spin_splitting_meV": 0, "valence_spin_splitting_coefficient_α_eV_Å": 0, "conduction_spin_splitting_meV": 0, "conduction_spin_splitting_coefficient_α_eV_Å": 0}, "structure": {"cell": {"a": 6.144, "c": 8.115}, "sites": [["Cs", "1a", 0, 0, 0], ["Cs", "2d", "1/3", "2/3", 0.3255], ["Ag", "1b", 0, 0, 0.5], ["Cr", "2d", "1/3", "2/3", 0.7571], ["O", "2d", "1/3", "2/3", 0.9569], ["O", "6i", 0.187, 0.813, 0.6876]], "relaxed_in": "r²SCAN", "starting_structure": "a guess, made by putting other elements into a known structure and scaling its cell"}, "ground_state": {"method": "r²SCAN", "program": "dft", "energy_above_hull_meV_per_atom": 9, "magnetic_order": "none"}, "notes_on_the_results": {"notes": ["Without the coupling, neither edge is a threefold level that lies clear of the other bands, so no split-off energy is given."]}, "run_times": {"this_property": ["r²SCAN+SOC single point with band energies (14 atoms, 36 k-points, with a search for the band edges over many further k-points): 18 s on 16 vCPUs (Intel Xeon)."]}}